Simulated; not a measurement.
{"formula": "Ca2H3Br", "space_group": "P-3m1", "property": "infrared spectrum", "method": {"name": "r²SCAN, from the harmonic vibrations at Γ and the Born charges", "program": "dft", "known_error": "In our tests of r²SCAN on 200 measured infrared and Raman lines of 41 crystals, half of the frequencies were within 1.6% and nine in ten within 7%, soft ones worst, but no intensity was compared with a measurement."}, "notes": ["By symmetry, the optical modes are 2A1g + 2Eg, seen in Raman spectra alone; and 3A2u + 3Eu, seen in infrared spectra alone.", "Only a few kinds of bond are examined in naming a mode's motion, so it may also stretch others.", "The lines are at their harmonic, transverse frequencies. Stability away from Γ wasn't calculated. Intensities are areas, averaged over directions and for a mole of the formula as it's written. A relative one has the largest as 100, and is null where symmetry forbids the line. Brackets give the direction of the field that is absorbed. Only the main shares of the kinetic energy are given.", "The remaining notes are on the crystal's structure and ground state.", "The gap in r²SCAN is typically 20 to 30% too narrow, by our tests."], "structure": {"cell": {"a": 3.894, "c": 6.855}, "sites": [["Ca", "2d", "1/3", "2/3", 0.185], ["H", "1a", 0, 0, 0], ["H", "2d", "1/3", "2/3", 0.8512], ["Br", "1b", 0, 0, 0.5]], "relaxed_in": "r²SCAN", "starting_structure": "a calculated one from the Materials Project"}, "values": {"infrared_active_lines": 6, "strongest_line_cm-1": 517, "its_intensity_km_per_mol": 7109, "total_intensity_km_per_mol": 11089, "highest_polar_longitudinal_frequency_cm-1": 1149, "lines": [{"frequency_cm-1": 102, "symmetry": "Eu (⊥ c)", "relative_intensity": 2, "raman_active": false, "kinetic_energy": "Br 51%, Ca 48%"}, {"frequency_cm-1": 143, "symmetry": "A2u (∥ c)", "relative_intensity": 2, "raman_active": false, "kinetic_energy": "Br 51%, Ca 49%"}, {"frequency_cm-1": 149, "symmetry": "Eg", "relative_intensity": null, "raman_active": true, "kinetic_energy": "Ca 99%"}, {"frequency_cm-1": 261, "symmetry": "A1g", "relative_intensity": null, "raman_active": true, "kinetic_energy": "Ca 100%"}, {"frequency_cm-1": 517, "symmetry": "Eu (⊥ c)", "relative_intensity": 100, "raman_active": false, "kinetic_energy": "H 98%", "motion": "stretches Ca–H"}, {"frequency_cm-1": 735, "symmetry": "A2u (∥ c)", "relative_intensity": 9, "raman_active": false, "kinetic_energy": "H 99%", "motion": "stretches Ca–H"}, {"frequency_cm-1": 881, "symmetry": "A2u (∥ c)", "relative_intensity": 24, "raman_active": false, "kinetic_energy": "H 98%"}, {"frequency_cm-1": 897, "symmetry": "A1g", "relative_intensity": null, "raman_active": true, "kinetic_energy": "H 100%"}, {"frequency_cm-1": 1025, "symmetry": "Eg", "relative_intensity": null, "raman_active": true, "kinetic_energy": "H 99%", "motion": "stretches Ca–H"}, {"frequency_cm-1": 1085, "symmetry": "Eu (⊥ c)", "relative_intensity": 19, "raman_active": false, "kinetic_energy": "H 99%", "motion": "stretches Ca–H"}]}, "ground_state": {"method": "r²SCAN", "program": "dft", "energy_above_hull_meV_per_atom": 14, "magnetic_order": "none"}, "notes_on_the_results": {"notes": ["The Born charges, as means over directions and each element's atoms, are 2.25 for Ca, −1.08 for H and −1.28 for Br."]}, "run_times": {"this_property": ["r²SCAN DFPT Γ-point phonons, permittivity and Born charges with their ground state (6 atoms, 196 k-points, further k-points of its own for the field's response): 8 s on 16 vCPUs (Intel Xeon)."]}}